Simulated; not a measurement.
{"property": "adsorption energy", "adsorbate": "CH4", "adsorbate_name": "methane", "adsorbate_formula": "CH4", "surface": "bare θ-TaN(0001), ending in Ta", "series": ["Adsorption of the hydrides of C, N, O and F on bare θ-TaN(0001), ending in Ta, changing the element", "Adsorption of the fluoromethanes on bare θ-TaN(0001), ending in Ta, changing the number of F", "Adsorption of compounds of C on bare θ-TaN(0001), ending in Ta, changing the ligands"], "definition": "The energy of the slab with one adsorbate, less those of the relaxed clean slab and the free adsorbate, so that a negative one means binding. It has no zero-point, thermal or spin–orbit term.", "method": "Plane-wave PAW DFT, with a dipole correction and Gaussian smearing of 0.2 eV, extrapolated to none. r²SCAN+rVV10 relaxed the slabs at a cutoff of 570 eV with a shifted 2×2 mesh, and their energies are single points with a shifted 3×3 mesh. rev-vdW-DF2 and vdW-DF2 each relaxed the lowest structure and its references again, with no search of its own (so a looser form may be lower in it) and with the slab scaled to its own lattice, at 510 eV (570 for vdW-DF2). The free adsorbate is in a box, at Γ with 0.01 eV of smearing. The DFT code's cutoffs are the middle of a smooth edge, and its single points have its search for lower electronic states. The slab's runs have no spin.", "slab": "The slab was cut from the bulk crystal, with 7 atomic layers, and Ta outermost on both sides. The lowest 3 are held at the bulk's places. Its cell has 48 Ta and 36 N, and one adsorbate on one side, which is 1.12 per nm².", "search": "The learned potential PET-MAD with D3 and another learned potential proposed poses from 208 starts and 48 further moves. DFT took a few steps in 10 trials, and went on to relax 4. The search was for the whole molecule, and didn't look for its reactions, whose products may lie much lower. Starts were put in contact, so a barrier may lie between the gas and a structure here.", "known_errors": "Against 5 measured energies of small molecules on RuO₂, IrO₂ and TiN, r²SCAN+rVV10 failed our check. It missed them by 0.47 eV on average (41% of their mean), mostly binding too strongly. The other methods' errors in the energies were 31% in rev-vdW-DF2, 17% in vdW-DF2 and 36% in RPBE. Against the RPA on its own structures, on Cu, Ru, Mo and TiN, r²SCAN+rVV10 bound molecules more strongly by 0.42 eV on average (44%, in 38 cases), and atoms and radicals by 0.45 eV (12%, in 17). rev-vdW-DF2 did so by 21% and 13%. In 70 random cases, two searches that were at least as thorough as this one differed by over 0.05 eV in five (by up to 1.2 eV, or about 50%), and in a sixth only one of them found a minimum with the molecule whole. So a lower structure is missed in a few per cent or more. In 25 cases, 1.3 to 2 times the area moved the energy by 0.02 eV on average (1%), and 0.19 at most. On ten metallic faces two more held layers moved CO's and O's energies by 0.06 eV on average (2%), and by 0.13 at most.", "notes": ["θ-TaN has the structure of WC, and isn't the usual hexagonal phase, ε. Barrier films are mostly cubic or amorphous.", "The energies here count from a higher, metastable form."], "adsorption_energy_eV": {"r²SCAN+rVV10": -0.13, "rev-vdW-DF2": -0.11, "vdW-DF2": -0.11}, "agreement": "The 3 functionals agree on the sign. They span 0.02 eV, or 15% of r²SCAN+rVV10's value.", "in_r²SCAN+rVV10": {"geometry": {"about": "A bond here is a distance within 0.4 Å of the sum of two covalent radii, or 0.3 Å with H.", "binding": "No atom of it is within bonding distance of the surface, and it has no ordinary hydrogen bond.", "pair_that_comes_nearest_to_a_bond_ang": {"adsorbate H to surface Ta": 3.14}, "height_of_its_lowest_C_over_the_outermost_Ta_ang": 3.76, "its_most_changed_bonds_free_and_adsorbed_ang": {"C–H": [[1.088, 1.092], [1.087, 1.089], [1.087, 1.089], [1.088, 1.088]]}, "largest_move_in_the_slab_but_for_H_ang": {"Ta": 0.01}, "shortest_distance_to_its_periodic_images_ang": 8.41}, "parts_of_the_energy_eV": {"straining_the_slab": 0.0, "straining_the_adsorbate": 0.0, "joining_the_two_in_those_shapes": -0.13}, "rVV10's_term_within_the_whole_eV": -0.11, "bader_charges_e": {"net_on_the_adsorbate's_atoms": -0.03}, "dipole_of_the_free_adsorbate_debye": 0.0, "work_function_clean_and_covered_eV": [5.23, 5.08], "d_band_centre_of_the_clean_site_from_the_fermi_level_eV": {"Ta": 1.42}, "vibrations": {"about": "Harmonic and unscaled. The slab is fixed. Modes against the surface are rough, and those under 100 cm⁻¹ aren't listed.", "free_per_cm": [3151, 3149, 3149, 3031, 1561, 1561, 1326, 1325, 1325], "adsorbed_per_cm": [3142, 3134, 3102, 3001, 1547, 1537, 1318, 1313, 1305, 102], "change_of_zero_point_energy_on_adsorption_eV": 0.0}, "structure": {"about": "In Å, from the slab's nearest atom, with z along the outward normal.", "cell_ang": [[10.15, 0.0, 0.0], [-5.075, 8.79, 0.0], [0.0, 0.0, 26.0]], "adsorbate": ["C 0.33 0.27 3.75", "H 1.25 -0.20 3.40", "H -0.50 -0.02 3.10", "H 0.44 1.35 3.72", "H 0.11 -0.05 4.77"], "nearest_atoms_of_the_slab": ["Ta 0.00 0.00 0.00", "Ta 2.54 -1.47 -0.01", "Ta -2.54 -1.46 -0.01", "Ta -2.54 1.46 -0.01", "Ta 2.54 1.47 -0.01", "Ta 0.00 2.93 -0.01", "Ta 0.00 -2.93 -0.01", "N -1.69 0.00 -1.47", "N 0.85 -1.46 -1.47", "N 0.85 1.47 -1.47"]}}, "as_the_other_functionals_relaxed_it": {"rev-vdW-DF2": {"lattice_longer_by_percent": 0.3, "distance_from_its_H_to_Ta_ang": 3.44}, "vdW-DF2": {"lattice_longer_by_percent": 2.7, "distance_from_its_H_to_Ta_ang": 3.78}}, "orbital_levels_from_the_vacuum_eV": {"about": "An empty level within 1.2 eV of the vacuum is left out.", "r²SCAN+rVV10": {"free_adsorbate": {"highest_filled": -9.78}}}, "runs_below": "They are those on the slab with its adsorbate, and any that ran out of memory. The references' had like inputs, and are left out with their warnings. The first steps were stopped after six on purpose, which the DFT code can call a failure.", "run_times": ["relaxations with a learned potential, and not DFT (89 atoms): 18 s on one shared H100.", "search for poses with the learned potential PET-MAD-S 1.6.0 and D3 (89 atoms): 469 s on 16 vCPUs (Intel Xeon).", "r²SCAN+rVV10 first steps from several poses in the DFT code, 3 runs (89 atoms): 410 to 1,095 s each on 8 vCPUs (AMD EPYC).", "r²SCAN+rVV10 relaxation, 4 runs (89 atoms): 85 to 1,452 s each on 8 vCPUs (AMD EPYC, Intel Xeon).", "r²SCAN+rVV10 forces at displaced structures, for vibrations, in the DFT code (89 atoms): 1,745 s on 8 vCPUs (AMD EPYC).", "run in the DFT code that needed more memory, 2 runs: 405 to 1,446 s each on 8 vCPUs (AMD EPYC, Intel Xeon).", "r²SCAN+rVV10 single point (89 atoms): 315 s on 16 vCPUs (AMD EPYC).", "rev-vdW-DF2 relaxation (89 atoms): 413 s on 8 vCPUs (AMD EPYC).", "rev-vdW-DF2 single point (89 atoms): 213 s on 8 vCPUs (AMD EPYC).", "vdW-DF2 relaxation (89 atoms): 379 s on 8 vCPUs (AMD EPYC).", "vdW-DF2 single point (89 atoms): 258 s on 8 vCPUs (AMD EPYC)."]}